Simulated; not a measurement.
{"material": "amorphous Si₆₀Al₄₀ oxynitride with 32% N", "nominal_atomic_percent": {"Al": 15.68, "N": 19.46, "O": 41.35, "Si": 23.51}, "how_its_cells_were_made": "The learned potential PET-MAD-S 1.6 cooled 6 melts of about 102 atoms (starting temperature 4100 to 4300 K) at 89 to 95 K/ps, with its pressure corrected to DFT's, to 45% of their starting temperature, and then to 300 K in a few ps. VASP, in r²SCAN+rVV10 without spin, then relaxed each glass's atoms and volume at 0 K. Springs kept the hot anions from pairing. So fast a quench leaves more disorder than a real glass has, and the composition may really crystallise or unmix.", "cell": "Number 6 of 6. One cell's values scatter about the glass's.", "atoms_in_the_cell": {"Al": 16, "N": 20, "O": 42, "Si": 24}, "structure": {"method": "A learned potential's quench, last relaxed in r²SCAN+rVV10 by our DFT code.", "cubic_cell_side_angstrom": 10.691, "positions_angstrom": {"Al": [[4.84, 1.93, 7.27], [10.41, 10.23, 8.56], [10.56, 1.49, 2.83], [1.22, 0.42, 0.66], [0.98, 10.48, 5.48], [5.56, 7.08, 0.68], [2.15, 2.81, 6.09], [4.61, 4.71, 7.62], [8.85, 6.19, 1.57], [2.06, 3.63, 1.65], [2.32, 7.97, 4.4], [3.52, 0.23, 4.75], [7.54, 2.83, 2.84], [7.38, 3.47, 6.09], [3.47, 1.43, 2.15], [1.04, 6.88, 1.53]], "N": [[5.95, 9.44, 4.36], [4.8, 8.3, 1.95], [6.24, 3.17, 7.57], [2.23, 7.06, 10.66], [8.95, 2.41, 6.01], [10.42, 5.76, 0.84], [5.18, 0.8, 5.79], [4.53, 5.5, 0.61], [10.08, 7.92, 2.12], [2.35, 9.67, 0.49], [9.07, 7.09, 4.74], [7.36, 6.57, 0.56], [7.84, 10.54, 5.55], [1.56, 1.83, 1.93], [5.52, 2.98, 10.26], [1.38, 6.47, 4.9], [8.52, 9.53, 3.11], [6.73, 1.12, 3.17], [6.2, 6.63, 3.97], [5.74, 9.13, 7.3]], "O": [[0.12, 8.73, 4.83], [9.6, 4.7, 7.03], [7.57, 5.1, 5.64], [0.72, 8.96, 9.13], [9.22, 2.51, 2.73], [0.86, 2.86, 7.21], [6.35, 0.25, 9.98], [2.19, 1.12, 5.56], [6.43, 3.1, 4.63], [10.54, 7.15, 7.09], [4.93, 5.86, 6.41], [10.56, 3.22, 0.03], [0.29, 0.82, 9.81], [4.33, 1.1, 8.7], [3.78, 3.22, 1.69], [3.25, 8.78, 8.65], [8.35, 9.51, 0.41], [3.28, 10.38, 2.94], [6.16, 5.37, 8.91], [10.46, 10.67, 1.67], [4.28, 0.87, 0.73], [8.69, 10.34, 8.72], [7.99, 4.23, 9.81], [9.39, 2.48, 8.5], [8.37, 5.28, 3.01], [10.45, 0.03, 6.8], [1.59, 3.68, 4.69], [4.06, 7.59, 4.53], [3.7, 3.24, 6.83], [8.55, 1.4, 0.0], [3.71, 5.1, 4.21], [5.4, 7.96, 9.83], [2.15, 8.03, 2.63], [8.63, 6.56, 8.75], [3.45, 5.35, 8.75], [4.09, 1.79, 3.8], [2.0, 4.43, 0.03], [6.37, 3.75, 1.97], [10.4, 0.66, 4.47], [1.72, 5.16, 2.54], [2.46, 9.49, 5.26], [0.35, 5.3, 8.94]], "Si": [[2.13, 8.57, 9.87], [3.17, 5.68, 10.28], [5.38, 8.1, 3.54], [9.36, 9.43, 1.63], [9.91, 5.96, 8.0], [6.57, 3.72, 9.15], [7.3, 10.4, 3.86], [9.99, 3.13, 7.14], [7.78, 5.97, 4.34], [9.55, 8.34, 3.73], [5.08, 1.3, 10.12], [5.11, 3.94, 1.0], [5.64, 1.72, 4.32], [7.55, 5.87, 9.75], [4.86, 8.68, 8.55], [4.81, 6.09, 4.87], [6.2, 10.02, 6.03], [9.24, 0.78, 5.77], [10.62, 7.1, 5.5], [9.83, 2.05, 9.95], [2.07, 5.1, 4.15], [7.92, 0.01, 10.07], [0.36, 4.75, 10.44], [3.25, 9.09, 1.85]]}}, "density": {"method": "The volume that VASP's r²SCAN+rVV10 gave after the learned potential's quench.", "known_error": "It was 4% from the measured density (root mean square) in 45 oxide glasses and dense films.", "g_per_cm3": 2.8}, "thermal_conductivity": {"method": "Calculated by the harmonic theory of Allen and Feldman, in r²SCAN+rVV10 without spin, by our plane-wave PAW DFT code. That relaxed the cell's atoms again at its volume, to 0.003 eV/Å, and found its force constants by perturbation theory, at 500 eV and Γ. They were interpolated to 4×4×4 wavevectors, with the long-ranged forces of the Born charges. A mode's diffusivity sums its couplings to the others by the heat flux, and we gave that sum's delta function a Gaussian's standard deviation of 1.6 meV, which is four spacings of the lower half of the modes. The modes have Bose–Einstein statistics, and the structure is frozen at every temperature. Anharmonicity, the long free paths of sound waves, any electrons' heat and a film's interfaces are left out.", "known_error": "It usually reads low, and it failed its check on films. For about 55 bulk oxide glasses at room temperature, it gave a median 0.8 of the measured value, and 0.65 to 1.1 for eight in ten. About a quarter of those were measured as diffusivities, which we multiplied by our own heat capacities. For 19 oxide and nitride films the median was 0.8 too, but that range was 0.5 to 1.6, and it predicted the changes between one laboratory's films no better than assuming none. In–Zn and In–Ga–Zn oxides read 0.45 to 0.75, and no oxide of Hf or Zr could be checked. Other temperatures are nearly unchecked, and the cold values can be much lower still, as Si₃N₄'s was at 100 K.", "at_300_k_w_per_m_k": 1.15, "along_x_y_and_z_at_300_k_w_per_m_k": [1.24, 1.08, 1.11], "by_temperature_w_per_m_k": {"100 K": 0.469, "150 K": 0.721, "200 K": 0.908, "250 K": 1.04, "300 K": 1.15, "400 K": 1.28, "500 K": 1.36, "600 K": 1.41}}, "dielectric_response": {"method": "Perturbation theory in r²SCAN+rVV10 by our DFT code, on a shifted 2×2×2 mesh, with the ions' part from the harmonic modes at Γ. One soft mode can dominate that part in a cell.", "known_error": "These weren't themselves checked against measurements. In 356 oxide cells both constants were a median 2% above those of a method in VASP, whose static constant erred by about 25% against measured oxides. That one was 1.6 to 1.8 times too high for five of nine films with much La or Zr, and only 0.4 to 0.6 of the four highest measured constants, those of Nb₂O₅, SrTa₂O₆, LaLuO₃ and a bismuth borate.", "electronic_dielectric_constant": 2.96, "static_dielectric_constant": 6.73, "mean_born_charges_e": {"Al": 2.79, "N": -2.16, "O": -1.82, "Si": 3.12}}, "run_times": ["r²SCAN+rVV10 relaxation, perturbation theory with a field and Allen–Feldman sums in our DFT code (102 atoms): 387 s on 16 vCPUs (AMD EPYC)."]}